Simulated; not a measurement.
{"formula": "Ti2RuIr", "space_group": "P4/mmm", "property": "orbital make-up of the electronic states", "method": {"name": "r²SCAN, with Löwdin's projections of the states", "program": "our DFT code", "known_error": "In our tests on 61 crystals, our DFT code and VASP agreed within 0.05 eV on a centre and 1 point on a share nine times in ten, but another choice of orbitals often changes a share by 10 to 60% of itself, and typically moves a centre by 0.1 eV, or by 0.3 for an early metal's d and 0.7 for a metal's p."}, "notes": ["Our DFT code projects the states on free atoms' orbitals, made orthogonal by Löwdin's method, and our own script averages over energy, so counts and shares are approximate.", "A shell's centre is the mean energy of the middle 80% of its filled states, over all its element's atoms, and its marks are the means around their 10% and 90% points. Its count includes its share of the bonds, so a formally empty shell has one too.", "Energies are from the Fermi level, and states are counted down to −12 eV, or −17 for Ti 3d. A shell may have gaps between its marks, so its centre is a mean and needn't be a level. Weight in a distant band can pull a mark far out, and the centre too.", "Densities of states are of both spins, and are converged to about 5%, except beside narrow peaks and in dips. Those at the Fermi level are averaged over about 0.1 eV, so beside a steep edge they take in its tail.", "The rest of the states lies in shells that aren't named, such as most elements' outer s, or in no orbital, as between the atoms. Most metals' empty p shells aren't projected on, so their neighbours' counts and shares take in part of that weight.", "These states are calculated without spin–orbit coupling, which would split Ir 5d."], "structure": {"cell": {"a": 4.287, "c": 3.184}, "sites": [["Ti", "2e", 0, 0.5, 0.5], ["Ru", "1a", 0, 0, 0], ["Ir", "1c", 0.5, 0.5, 0]], "relaxed_in": "r²SCAN", "starting_structure": "a calculated one from the Open Quantum Materials Database"}, "values": {"filled_shells": {"Ti 3d": {"electrons_per_atom": 2.8, "centre_eV": -3.25, "lower_mark_eV": -5.4, "upper_mark_eV": -0.8}, "Ru 4d": {"electrons_per_atom": 7.4, "centre_eV": -3.42, "lower_mark_eV": -5.2, "upper_mark_eV": -2.0}, "Ir 5d": {"electrons_per_atom": 8.0, "centre_eV": -4.14, "lower_mark_eV": -5.5, "upper_mark_eV": -2.2}}, "states_at_the_fermi_level_per_eV_per_atom": 0.67, "mean_states_per_eV_per_atom_in_ranges_from_the_fermi_level": {"−1.5 to 0 eV": 0.3, "−0.3 to 0 eV": 0.44, "0 to 0.3 eV": 1.15, "0 to 1.5 eV": 1.82}, "shares_at_the_fermi_level_percent": {"Ti 3d": 61, "Ru 4d": 17, "Ir 5d": 14, "the rest": 8}, "states_at_the_fermi_level_per_eV_per_atom_of_its_element": {"Ti 3d": 0.81, "Ru 4d": 0.46, "Ir 5d": 0.37}}, "ground_state": {"method": "r²SCAN", "program": "our DFT code", "energy_above_hull_meV_per_atom": 31, "magnetic_order": "none"}, "notes_on_the_results": {"notes": ["Within 1.5 eV of the Fermi level the density of states, per eV and atom and averaged over about 0.1 eV, is highest (2.25) at +0.60 eV. Within 1.5 eV of the Fermi level it is lowest (0.19) at −0.80 eV.", "The remaining notes are on the crystal's structure and ground state.", "The crystal's relaxation began in space group Cmmm with 8 atoms in the primitive cell, and ended within 0.03 Å of the higher symmetry of space group P4/mmm."]}, "run_times": {"this_property": ["Our DFT code, r²SCAN single point with density of states (4 atoms, 704 k-points, 4,725-point k-mesh for the density of states): 21 s on 4 vCPUs (Intel Xeon)."]}}